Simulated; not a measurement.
{"pair": "Be–Co", "atomic_numbers": [4, 27], "series": ["Short-range repulsion between Be and another atom", "Short-range repulsion between Co and another atom"], "about": "The energy of two neutral atoms as they're pushed together, over that of the separate atoms in the same method. It sets how an ion scatters and slows in plasma etching, sputtering and implantation. Each value is that of the lowest electronic state found with the nuclei at rest. A real collision can be too fast to stay in that state, and can eject electrons, and in a solid the neighbours change the last few eV.", "method": "All-electron calculations in PySCF, spin-unrestricted, with scalar relativity (spin-free X2C), Gaussian nuclei, density fitting and no spin–orbit coupling. The basis is Dyall's uncontracted all-electron triple-zeta one, to which we added even-tempered diffuse functions, and d and f functions in its gaps. It has no counterpoise correction. Of the functionals, r²SCAN is the main one, and only ωB97M-V has a term for dispersion.", "search": "At each distance r²SCAN searched the spins and the numbers of filled σ, π, δ and φ orbitals, in the like double-zeta basis, with real orbitals and the symmetry C2v. It moved one electron at a time, tried the neighbouring distances' configurations and orbitals, and tried opposite spins on the two atoms. The other methods ranked up to twelve of its configurations within 2 eV of its lowest, in that basis. Its own lowest few and each of theirs were then run in the triple-zeta basis, where each method gives its lowest. They all start from r²SCAN's orbitals, so they can miss a state that it puts higher or lacks, as where Hartree–Fock would part the two spins further, or slide into another of the same symmetry. No solution's stability was tested, so one may be a saddle point, and too high. For each free atom, up to eight within 2 eV were run in every method. A d-block atom was also run from every high-spin filling of its s and d orbitals, and of their hybrids. Under about 100 eV, Hartree–Fock then made a like search of its own for the pair, and gives the lower of its two results. MP2 and CCSD(T) weren't run on that search's states.", "correlated_methods": "CCSD(T) is unrestricted MP2 in the triple-zeta basis, plus the difference between CCSD(T) and MP2 in the double-zeta one, without its highest empty orbitals. For the pair it's the lowest over the configurations that are lowest in r²SCAN, ωB97M-V or MP2. A run with an amplitude over 0.6 has broken down, and isn't counted, for the pair or for an atom. CCSD(T) also needs the same Hartree–Fock determinant in both bases. So under 100 eV it isn't given where a jump in the difference between their MP2 correlation energies suggests otherwise, as at about 0.2% of points. MP2 and CCSD(T) correlate all 31 electrons.", "formulas": "ZBL, Kr–C and Molière aren't calculations of this pair. They're the general screened Coulomb formulas that simulators of sputtering and implantation use, with the last two on Firsov's screening length, as in SDTrimSP's manual (Mutzke et al., report IPP 2019-02).", "numerical_checks": "A sample of 89 pairs was searched again, about twice as widely. Atoms with open d shells are the hardest to search, and there is one such atom in 39 of those pairs, and two in 14. Of the sample's 1845 distances, the second search was over 0.05 eV lower at 5 (at worst by 0.08 eV, for Mg–La at 2.2 Å, or 4% of its energy of 2.11 eV), and the first at 4 (at worst by 0.12 eV, for Br–Zr at 2 Å, or 7.1% of its energy of -1.67 eV). At 24 test geometries of 12 pairs, a much finer grid, exact integrals on the same density, and dropping fewer nearly dependent functions each moved r²SCAN's repulsion by at most 0.004 eV, and at most 0.7%.", "lab_check": "This sort of pair hasn't been checked against measurements, which we have only for pairs of noble gases. Pairs of noble gases missed our check against 26 curves of 14 pairs, which were fitted to the scattering of fast beams between 1954 and 1974, and mostly come from one review (Leonas, Sov. Phys. Usp. 15, 266 (1973)). At the middles of those curves, from 0.4 to 78 eV, r²SCAN's closest approach is off by a mean 5.4% (the mark was 5%, the signed mean is +3.7% and the worst 13%), CCSD(T)'s by 5.4% and the ZBL formula's by 9.7%. In its changes between pairs, of a mean 0.61 Å, r²SCAN is off by 21% (the mark was a third), with the right sign in 219 of the 222 over 0.1 Å.", "doubts": ["CCSD(T) puts the free Co atom's configuration that is lowest in r²SCAN 0.6 eV over another. So the two methods' curves end in unlike atoms, and r²SCAN's last few eV are less sure, as are the formulas' errors against them.", "Some of these results are doubtful; see the notes after them."], "free_atoms_in_r²SCAN": {"Be": {"spin": 0, "highest_filled_level_eV": -5.75}, "Co": {"spin": 3, "highest_filled_level_eV": -4.22}}, "energies_eV": [{"distance_Å": 0.1, "r²SCAN": 7789.8, "LDA": 7785.2, "PBE0": 7789.3, "ωB97M-V": 7791.2, "Hartree–Fock": 7794.6, "MP2": 7789.0, "CCSD(T)": 7790.3, "ZBL": 7770.8, "Kr–C": 7953.5, "Molière": 7592.9}, {"distance_Å": 0.125, "r²SCAN": 5447.2, "LDA": 5442.0, "PBE0": 5446.8, "ωB97M-V": 5448.6, "Hartree–Fock": 5452.2, "MP2": 5446.9, "CCSD(T)": 5448.1, "ZBL": 5418.7, "Kr–C": 5550.3, "Molière": 5309.1}, {"distance_Å": 0.15, "r²SCAN": 3988.0, "LDA": 3982.7, "PBE0": 3987.6, "ωB97M-V": 3989.4, "Hartree–Fock": 3993.0, "MP2": 3988.0, "CCSD(T)": 3989.1, "ZBL": 3965.5, "Kr–C": 4070.7, "Molière": 3899.3}, {"distance_Å": 0.2, "r²SCAN": 2303.3, "LDA": 2298.9, "PBE0": 2303.1, "ωB97M-V": 2304.5, "Hartree–Fock": 2307.3, "MP2": 2303.1, "CCSD(T)": 2304.0, "ZBL": 2331.3, "Kr–C": 2414.8, "Molière": 2322.2}, {"distance_Å": 0.25, "r²SCAN": 1416.7, "LDA": 1413.0, "PBE0": 1416.6, "ωB97M-V": 1417.6, "Hartree–Fock": 1419.7, "MP2": 1416.0, "CCSD(T)": 1416.8, "ZBL": 1485.7, "Kr–C": 1559.9, "Molière": 1513.4}, {"distance_Å": 0.3, "r²SCAN": 917.7, "LDA": 914.4, "PBE0": 917.7, "ωB97M-V": 918.6, "Hartree–Fock": 920.4, "MP2": 916.9, "CCSD(T)": 917.7, "ZBL": 998.9, "Kr–C": 1065.0, "Molière": 1049.3}, {"distance_Å": 0.35, "r²SCAN": 623.3, "LDA": 620.0, "PBE0": 623.2, "ωB97M-V": 624.3, "Hartree–Fock": 626.0, "MP2": 622.5, "CCSD(T)": 623.4, "ZBL": 698.4, "Kr–C": 755.8, "Molière": 761.0}, {"distance_Å": 0.4, "r²SCAN": 441.1, "LDA": 437.8, "PBE0": 441.1, "ωB97M-V": 442.2, "Hartree–Fock": 444.3, "MP2": 440.6, "CCSD(T)": 441.5, "ZBL": 503.4, "Kr–C": 552.2, "Molière": 570.7}, {"distance_Å": 0.45, "r²SCAN": 322.1, "LDA": 318.9, "PBE0": 322.3, "ωB97M-V": 323.3, "Hartree–Fock": 326.0, "MP2": 321.9, "CCSD(T)": 323.0, "ZBL": 371.9, "Kr–C": 412.6, "Molière": 439.1}, {"distance_Å": 0.5, "r²SCAN": 239.5, "LDA": 236.2, "PBE0": 239.7, "ωB97M-V": 240.7, "Hartree–Fock": 244.0, "MP2": 239.5, "CCSD(T)": 240.7, "ZBL": 280.4, "Kr–C": 314.1, "Molière": 344.5}, {"distance_Å": 0.6, "r²SCAN": 133.7, "LDA": 130.6, "PBE0": 134.0, "ωB97M-V": 134.9, "Hartree–Fock": 139.1, "MP2": 133.5, "CCSD(T)": 135.1, "ZBL": 167.4, "Kr–C": 190.1, "Molière": 221.3}, {"distance_Å": 0.7, "r²SCAN": 74.58, "LDA": 71.55, "PBE0": 74.96, "ωB97M-V": 75.65, "Hartree–Fock": 80.4, "MP2": 73.86, "CCSD(T)": 75.73, "ZBL": 105.1, "Kr–C": 120.6, "Molière": 147.8}, {"distance_Å": 0.8, "r²SCAN": 42.26, "LDA": 39.36, "PBE0": 42.78, "ωB97M-V": 43.35, "Hartree–Fock": 48.66, "MP2": 41.23, "CCSD(T)": 43.31, "ZBL": 68.56, "Kr–C": 79.27, "Molière": 101.3}, {"distance_Å": 0.9, "r²SCAN": 24.75, "LDA": 22.01, "PBE0": 25.34, "ωB97M-V": 25.84, "Hartree–Fock": 31.15, "MP2": 24.14, "CCSD(T)": 25.8, "ZBL": 46.05, "Kr–C": 53.65, "Molière": 70.76}, {"distance_Å": 1.0, "r²SCAN": 15.15, "LDA": 12.58, "PBE0": 15.74, "ωB97M-V": 16.07, "Hartree–Fock": 20.79, "MP2": 14.53, "CCSD(T)": 16.16, "ZBL": 31.66, "Kr–C": 37.17, "Molière": 50.1}, {"distance_Å": 1.1, "r²SCAN": 8.826, "LDA": 6.986, "PBE0": 9.374, "ωB97M-V": 9.686, "Hartree–Fock": 14.47, "MP2": 8.55, "CCSD(T)": 9.815, "ZBL": 22.19, "Kr–C": 26.25, "Molière": 35.85}, {"distance_Å": 1.2, "r²SCAN": 4.916, "LDA": 3.187, "PBE0": 5.504, "ωB97M-V": 5.799, "Hartree–Fock": 10.49, "MP2": 5.519, "CCSD(T)": 6.045, "ZBL": 15.81, "Kr–C": 18.82, "Molière": 25.88}, {"distance_Å": 1.3, "r²SCAN": 2.453, "LDA": 0.808, "PBE0": 3.086, "ωB97M-V": 3.372, "Hartree–Fock": 7.781, "MP2": 4.777, "CCSD(T)": 3.68, "ZBL": 11.42, "Kr–C": 13.67, "Molière": 18.81}, {"distance_Å": 1.4, "r²SCAN": 0.887, "LDA": -0.685, "PBE0": 1.566, "ωB97M-V": 1.851, "Hartree–Fock": 5.888, "MP2": 2.706, "CCSD(T)": 2.161, "ZBL": 8.356, "Kr–C": 10.03, "Molière": 13.76}, {"distance_Å": 1.5, "r²SCAN": -0.092, "LDA": -1.588, "PBE0": 0.634, "ωB97M-V": 0.928, "Hartree–Fock": 4.562, "MP2": -1.334, "CCSD(T)": 0.753, "ZBL": 6.185, "Kr–C": 7.422, "Molière": 10.11}, {"distance_Å": 1.6, "r²SCAN": -0.682, "LDA": -2.087, "PBE0": 0.098, "ωB97M-V": 0.414, "Hartree–Fock": 3.643, "MP2": -0.829, "CCSD(T)": 0.756, "ZBL": 4.626, "Kr–C": 5.531, "Molière": 7.469}], "closest_approach": {"about": "The turning point of a head-on collision with that energy in the centre-of-mass frame, by interpolating each method's energies.", "values": [{"energy_eV": 1, "distance_Å": {"r²SCAN": 1.391, "LDA": 1.29, "PBE0": 1.455, "ωB97M-V": 1.49, "MP2": 1.43, "CCSD(T)": 1.461, "ZBL": 2.19, "Kr–C": 2.217, "Molière": 2.292}, "formulas'_errors_in_%_of_r²SCAN's_distance": {"ZBL": 57.4, "Kr–C": 59.3, "Molière": 64.8}, "of_the_methods_but_Hartree–Fock": {"spread_in_%_of_r²SCAN's_distance": 14.4, "against_ZBL": "all stop the atoms closer together"}}, {"energy_eV": 3, "distance_Å": {"r²SCAN": 1.274, "LDA": 1.206, "PBE0": 1.305, "ωB97M-V": 1.32, "MP2": 1.389, "CCSD(T)": 1.342, "ZBL": 1.756, "Kr–C": 1.815, "Molière": 1.908}, "formulas'_errors_in_%_of_r²SCAN's_distance": {"ZBL": 37.9, "Kr–C": 42.5, "Molière": 49.8}, "of_the_methods_but_Hartree–Fock": {"spread_in_%_of_r²SCAN's_distance": 14.4, "against_ZBL": "all stop the atoms closer together"}}, {"energy_eV": 10, "distance_Å": {"r²SCAN": 1.078, "LDA": 1.041, "PBE0": 1.088, "ωB97M-V": 1.094, "Hartree–Fock": 1.216, "MP2": 1.069, "CCSD(T)": 1.096, "ZBL": 1.342, "Kr–C": 1.401, "Molière": 1.504}, "formulas'_errors_in_%_of_r²SCAN's_distance": {"ZBL": 24.6, "Kr–C": 30.0, "Molière": 39.6}, "of_the_methods_but_Hartree–Fock": {"spread_in_%_of_r²SCAN's_distance": 5.2, "against_ZBL": "all stop the atoms closer together"}}, {"energy_eV": 30, "distance_Å": {"r²SCAN": 0.863, "LDA": 0.846, "PBE0": 0.867, "ωB97M-V": 0.87, "Hartree–Fock": 0.909, "MP2": 0.859, "CCSD(T)": 0.87, "ZBL": 1.015, "Kr–C": 1.061, "Molière": 1.154}, "formulas'_errors_in_%_of_r²SCAN's_distance": {"ZBL": 17.6, "Kr–C": 22.9, "Molière": 33.7}, "of_the_methods_but_Hartree–Fock": {"spread_in_%_of_r²SCAN's_distance": 2.8, "against_ZBL": "all stop the atoms closer together"}}, {"energy_eV": 100, "distance_Å": {"r²SCAN": 0.65, "LDA": 0.644, "PBE0": 0.65, "ωB97M-V": 0.652, "Hartree–Fock": 0.659, "MP2": 0.649, "CCSD(T)": 0.652, "ZBL": 0.711, "Kr–C": 0.744, "Molière": 0.804}, "formulas'_errors_in_%_of_r²SCAN's_distance": {"ZBL": 9.5, "Kr–C": 14.5, "Molière": 23.7}, "of_the_methods_but_Hartree–Fock": {"spread_in_%_of_r²SCAN's_distance": 1.1, "against_ZBL": "all stop the atoms closer together"}}, {"energy_eV": 300, "distance_Å": {"r²SCAN": 0.4618, "LDA": 0.46, "PBE0": 0.4619, "ωB97M-V": 0.4625, "Hartree–Fock": 0.4641, "MP2": 0.4617, "CCSD(T)": 0.4624, "ZBL": 0.4877, "Kr–C": 0.509, "Molière": 0.53}, "formulas'_errors_in_%_of_r²SCAN's_distance": {"ZBL": 5.6, "Kr–C": 10.1, "Molière": 14.8}, "of_the_methods_but_Hartree–Fock": {"spread_in_%_of_r²SCAN's_distance": 0.5, "against_ZBL": "all stop the atoms closer together"}}, {"energy_eV": 1000, "distance_Å": {"r²SCAN": 0.2896, "LDA": 0.2892, "PBE0": 0.2896, "ωB97M-V": 0.2897, "Hartree–Fock": 0.2899, "MP2": 0.2895, "CCSD(T)": 0.2896, "ZBL": 0.2999, "Kr–C": 0.3088, "Molière": 0.3071}, "formulas'_errors_in_%_of_r²SCAN's_distance": {"ZBL": 3.5, "Kr–C": 6.6, "Molière": 6.0}, "of_the_methods_but_Hartree–Fock": {"spread_in_%_of_r²SCAN's_distance": 0.2, "against_ZBL": "all stop the atoms closer together"}}, {"energy_eV": 3000, "distance_Å": {"r²SCAN": 0.1749, "LDA": 0.1748, "PBE0": 0.1749, "ωB97M-V": 0.175, "Hartree–Fock": 0.1751, "MP2": 0.1749, "CCSD(T)": 0.175, "ZBL": 0.1751, "Kr–C": 0.178, "Molière": 0.174}, "formulas'_errors_in_%_of_r²SCAN's_distance": {"ZBL": 0.1, "Kr–C": 1.7, "Molière": -0.6}, "of_the_methods_but_Hartree–Fock": {"spread_in_%_of_r²SCAN's_distance": 0.1, "against_ZBL": "all stop the atoms closer together"}}]}, "momentum_transfer_cross_section": {"about": "The classical scattering integral of 1 − cos θ over the impact area, at that energy in the centre-of-mass frame, by our own quadrature. A calculated curve counts only where it's positive, so the pair's attraction is left out. The nuclear stopping is the energy that the moving atom loses to one at rest, integrated over the impact area, and so is that area times half its loss in a head-on collision. It's for the elements' mean masses, and leaves out electronic stopping.", "values": [{"energy_eV": 100, "area_Å²": {"r²SCAN": 1.6, "LDA": 1.57, "PBE0": 1.6, "ωB97M-V": 1.61, "MP2": 1.59, "ZBL": 2.01, "Kr–C": 2.2, "Molière": 2.61}, "formulas'_errors_in_%_of_r²SCAN's_area": {"ZBL": 25.7, "Kr–C": 37.6, "Molière": 62.8}, "nuclear_stopping": {"Be on Co": {"energy_in_the_laboratory_eV": 115, "eV_Å²": {"r²SCAN": 42.5, "ZBL": 53.4}}, "Co on Be": {"energy_in_the_laboratory_eV": 754, "eV_Å²": {"r²SCAN": 278.0, "ZBL": 349.0}}}}, {"energy_eV": 300, "area_Å²": {"r²SCAN": 0.874, "LDA": 0.866, "PBE0": 0.874, "ωB97M-V": 0.876, "MP2": 0.873, "ZBL": 0.992, "Kr–C": 1.08, "Molière": 1.23}, "formulas'_errors_in_%_of_r²SCAN's_area": {"ZBL": 13.6, "Kr–C": 24.0, "Molière": 40.4}, "nuclear_stopping": {"Be on Co": {"energy_in_the_laboratory_eV": 346, "eV_Å²": {"r²SCAN": 69.5, "ZBL": 79.0}}, "Co on Be": {"energy_in_the_laboratory_eV": 2262, "eV_Å²": {"r²SCAN": 455.0, "ZBL": 517.0}}}}, {"energy_eV": 1000, "area_Å²": {"r²SCAN": 0.369, "LDA": 0.368, "PBE0": 0.369, "ωB97M-V": 0.369, "MP2": 0.369, "ZBL": 0.403, "Kr–C": 0.433, "Molière": 0.448}, "formulas'_errors_in_%_of_r²SCAN's_area": {"ZBL": 9.2, "Kr–C": 17.5, "Molière": 21.4}, "nuclear_stopping": {"Be on Co": {"energy_in_the_laboratory_eV": 1153, "eV_Å²": {"r²SCAN": 97.9, "ZBL": 107.0}}, "Co on Be": {"energy_in_the_laboratory_eV": 7539, "eV_Å²": {"r²SCAN": 640.0, "ZBL": 699.0}}}}, {"energy_eV": 3000, "area_Å²": {"r²SCAN": 0.147, "LDA": 0.147, "PBE0": 0.147, "ωB97M-V": 0.147, "MP2": 0.147, "ZBL": 0.152, "Kr–C": 0.159, "Molière": 0.155}, "formulas'_errors_in_%_of_r²SCAN's_area": {"ZBL": 3.4, "Kr–C": 8.4, "Molière": 5.7}, "nuclear_stopping": {"Be on Co": {"energy_in_the_laboratory_eV": 3459, "eV_Å²": {"r²SCAN": 117.0, "ZBL": 121.0}}, "Co on Be": {"energy_in_the_laboratory_eV": 22618, "eV_Å²": {"r²SCAN": 765.0, "ZBL": 791.0}}}}]}, "electronic_states": {"about": "In r²SCAN. The screening is the energy as a share of the bare nuclei's repulsion. The spin is the excess of electrons with one spin over those with the other, or 2S. Where S² is well over S(S + 1), the determinant mixes several spin states, and its spin needn't be the true ground state's. Other methods' spins are given where their lowest configuration's differs. A dipole is positive if the second atom's end is. The next configuration's energy is over the lowest's, and is given only where one that was run lies within 1 eV. It has to differ in its numbers of σ, π, δ or φ electrons, or of doubly filled orbitals.", "values": [{"distance_Å": 0.1, "screening": 0.501, "electrons": "15 σ, 12 π, 4 δ", "spin": 1, "S²": 0.75, "highest_filled_level_eV": -3.44, "dipole_D": -0.87, "next_configuration_eV": 0.74, "starts_tried": 5}, {"distance_Å": 0.125, "screening": 0.438, "electrons": "15 σ, 12 π, 4 δ", "spin": 1, "S²": 0.75, "highest_filled_level_eV": -3.33, "dipole_D": -0.96, "next_configuration_eV": 0.66, "starts_tried": 6}, {"distance_Å": 0.15, "screening": 0.385, "electrons": "15 σ, 12 π, 4 δ", "spin": 1, "S²": 0.75, "highest_filled_level_eV": -3.26, "dipole_D": -1.0, "next_configuration_eV": 0.62, "starts_tried": 6}, {"distance_Å": 0.2, "screening": 0.296, "electrons": "15 σ, 12 π, 4 δ", "spin": 1, "S²": 0.75, "highest_filled_level_eV": -3.2, "dipole_D": -1.08, "next_configuration_eV": 0.67, "starts_tried": 6}, {"distance_Å": 0.25, "screening": 0.228, "electrons": "15 σ, 12 π, 4 δ", "spin": 1, "S²": 0.75, "highest_filled_level_eV": -3.18, "dipole_D": -1.27, "next_configuration_eV": 0.8, "starts_tried": 6}, {"distance_Å": 0.3, "screening": 0.177, "electrons": "15 σ, 12 π, 4 δ", "spin": 1, "S²": 0.75, "highest_filled_level_eV": -3.16, "dipole_D": -1.55, "next_configuration_eV": 0.92, "starts_tried": 6}, {"distance_Å": 0.35, "screening": 0.14, "electrons": "15 σ, 12 π, 4 δ", "spin": 1, "S²": 0.75, "highest_filled_level_eV": -3.16, "dipole_D": -1.85, "starts_tried": 6}, {"distance_Å": 0.4, "screening": 0.113, "electrons": "15 σ, 12 π, 4 δ", "spin": 1, "S²": 0.75, "highest_filled_level_eV": -3.16, "dipole_D": -2.13, "starts_tried": 6}, {"distance_Å": 0.45, "screening": 0.0932, "electrons": "15 σ, 12 π, 4 δ", "spin": 1, "S²": 0.75, "highest_filled_level_eV": -3.18, "dipole_D": -2.35, "starts_tried": 6}, {"distance_Å": 0.5, "screening": 0.077, "electrons": "15 σ, 12 π, 4 δ", "spin": 1, "S²": 0.75, "highest_filled_level_eV": -3.22, "dipole_D": -2.54, "starts_tried": 6}, {"distance_Å": 0.6, "screening": 0.0516, "electrons": "15 σ, 12 π, 4 δ", "spin": 1, "S²": 0.75, "highest_filled_level_eV": -3.29, "dipole_D": -2.89, "starts_tried": 6}, {"distance_Å": 0.7, "screening": 0.0336, "electrons": "15 σ, 12 π, 4 δ", "spin": 1, "S²": 0.75, "highest_filled_level_eV": -3.41, "dipole_D": -3.02, "starts_tried": 6}, {"distance_Å": 0.8, "screening": 0.0217, "electrons": "15 σ, 12 π, 4 δ", "spin": 1, "S²": 0.75, "highest_filled_level_eV": -3.68, "dipole_D": -2.45, "starts_tried": 13}, {"distance_Å": 0.9, "screening": 0.0143, "electrons": "15 σ, 12 π, 4 δ", "spin": 1, "S²": 0.76, "highest_filled_level_eV": -4.24, "dipole_D": -0.99, "starts_tried": 14}, {"distance_Å": 1.0, "screening": 0.00974, "electrons": "15 σ, 12 π, 4 δ", "spin": 1, "S²": 0.76, "highest_filled_level_eV": -3.8, "dipole_D": 0.24, "next_configuration_eV": 0.06, "starts_tried": 16}, {"distance_Å": 1.1, "screening": 0.00624, "electrons": "16 σ, 12 π, 3 δ", "spin": 1, "S²": 0.77, "highest_filled_level_eV": -4.8, "dipole_D": 0.27, "starts_tried": 14}, {"distance_Å": 1.2, "screening": 0.00379, "electrons": "16 σ, 12 π, 3 δ", "spin": 1, "S²": 0.78, "highest_filled_level_eV": -5.11, "dipole_D": 0.67, "starts_tried": 14}, {"distance_Å": 1.3, "screening": 0.00205, "electrons": "16 σ, 12 π, 3 δ", "spin": 1, "S²": 0.81, "highest_filled_level_eV": -4.77, "dipole_D": 0.91, "starts_tried": 15}, {"distance_Å": 1.4, "screening": 0.000799, "electrons": "16 σ, 12 π, 3 δ", "spin": 1, "S²": 0.87, "highest_filled_level_eV": -4.51, "dipole_D": 1.05, "spin_in_other_methods": {"MP2": 3}, "starts_tried": 14}, {"distance_Å": 1.5, "screening": -8.87e-05, "electrons": "16 σ, 12 π, 3 δ", "spin": 1, "S²": 0.99, "highest_filled_level_eV": -4.34, "dipole_D": 1.2, "next_configuration_eV": 0.92, "starts_tried": 14}, {"distance_Å": 1.6, "screening": -0.000702, "electrons": "16 σ, 12 π, 3 δ", "spin": 1, "S²": 1.17, "highest_filled_level_eV": -4.16, "dipole_D": 1.43, "next_configuration_eV": 0.47, "starts_tried": 14}]}, "convergence_with_the_basis": [{"distance_Å": 0.2, "r²SCAN_eV": {"double_zeta": 2310.8, "triple_zeta": 2303.3, "quadruple_zeta": 2302.9}, "triple_over_quadruple_in_%": 0.0}, {"distance_Å": 0.45, "r²SCAN_eV": {"double_zeta": 326.2, "triple_zeta": 322.1, "quadruple_zeta": 321.9}, "triple_over_quadruple_in_%": 0.1}, {"distance_Å": 0.9, "r²SCAN_eV": {"double_zeta": 25.26, "triple_zeta": 24.75, "quadruple_zeta": 24.74}, "triple_over_quadruple_in_%": 0.0}, {"distance_Å": 1.3, "r²SCAN_eV": {"double_zeta": 2.586, "triple_zeta": 2.453, "quadruple_zeta": 2.459}, "triple_over_quadruple_in_%": -0.2}], "against_VASP": {"about": "How close VASP's PAW files can come. These are other runs than those above: r²SCAN without spin and with Fermi smearing of 0.3 eV, for the pair and its atoms, so that both codes treat spin and occupations alike. The values are free energies. VASP had its PBE-made files, a cubic box of 11 Å and the stated cutoff. Its error is against PySCF with all electrons, and includes those of its frozen cores, its overlapping spheres, its cutoff and its box, and that of PySCF's basis. The box's reached 3.5% in tests with Cs, at 3 eV. VASP's error is given as a percentage only where the all-electron repulsion is over 3 eV. A null is a run that didn't converge or finish, as VASP's may not where its spheres overlap far.", "values": [{"distance_Å": 0.6, "all_electrons_eV": 132.3, "VASP_eV": {"Be and Co at 400 eV": 76.67, "Be_sv and Co_pv at 400 eV": 231.6, "Be_sv_GW and Co_sv_GW at 900 eV": 190.9}, "error_in_%": {"Be and Co at 400 eV": -42.0, "Be_sv and Co_pv at 400 eV": 75.1, "Be_sv_GW and Co_sv_GW at 900 eV": 44.3}}, {"distance_Å": 0.7, "all_electrons_eV": 73.12, "VASP_eV": {"Be and Co at 400 eV": 46.49, "Be_sv and Co_pv at 400 eV": 122.0, "Be_sv_GW and Co_sv_GW at 900 eV": 97.71}, "error_in_%": {"Be and Co at 400 eV": -36.4, "Be_sv and Co_pv at 400 eV": 66.9, "Be_sv_GW and Co_sv_GW at 900 eV": 33.6}}, {"distance_Å": 0.8, "all_electrons_eV": 40.81, "VASP_eV": {"Be and Co at 400 eV": 28.81, "Be_sv and Co_pv at 400 eV": 60.12, "Be_sv_GW and Co_sv_GW at 900 eV": 50.26}, "error_in_%": {"Be and Co at 400 eV": -29.4, "Be_sv and Co_pv at 400 eV": 47.3, "Be_sv_GW and Co_sv_GW at 900 eV": 23.1}}, {"distance_Å": 0.9, "all_electrons_eV": 23.27, "VASP_eV": {"Be and Co at 400 eV": 18.08, "Be_sv and Co_pv at 400 eV": 28.75, "Be_sv_GW and Co_sv_GW at 900 eV": 26.41}, "error_in_%": {"Be and Co at 400 eV": -22.3, "Be_sv and Co_pv at 400 eV": 23.5, "Be_sv_GW and Co_sv_GW at 900 eV": 13.5}}, {"distance_Å": 1.0, "all_electrons_eV": 13.43, "VASP_eV": {"Be and Co at 400 eV": 11.39, "Be_sv and Co_pv at 400 eV": 14.24, "Be_sv_GW and Co_sv_GW at 900 eV": 14.42}, "error_in_%": {"Be and Co at 400 eV": -15.2, "Be_sv and Co_pv at 400 eV": 6.0, "Be_sv_GW and Co_sv_GW at 900 eV": 7.3}}, {"distance_Å": 1.1, "all_electrons_eV": 7.522, "VASP_eV": {"Be and Co at 400 eV": 6.93, "Be_sv and Co_pv at 400 eV": 7.627, "Be_sv_GW and Co_sv_GW at 900 eV": 7.948}, "error_in_%": {"Be and Co at 400 eV": -7.9, "Be_sv and Co_pv at 400 eV": 1.4, "Be_sv_GW and Co_sv_GW at 900 eV": 5.7}}, {"distance_Å": 1.2, "all_electrons_eV": 3.756, "VASP_eV": {"Be and Co at 400 eV": 3.762, "Be_sv and Co_pv at 400 eV": 4.204, "Be_sv_GW and Co_sv_GW at 900 eV": 4.012}, "error_in_%": {"Be and Co at 400 eV": 0.1, "Be_sv and Co_pv at 400 eV": 11.9, "Be_sv_GW and Co_sv_GW at 900 eV": 6.8}}, {"distance_Å": 1.3, "all_electrons_eV": 1.321, "VASP_eV": {"Be and Co at 400 eV": 1.494, "Be_sv and Co_pv at 400 eV": 1.958, "Be_sv_GW and Co_sv_GW at 900 eV": 1.478}}, {"distance_Å": 1.4, "all_electrons_eV": -0.231, "VASP_eV": {"Be and Co at 400 eV": -0.071, "Be_sv and Co_pv at 400 eV": 0.279, "Be_sv_GW and Co_sv_GW at 900 eV": -0.134}}, {"distance_Å": 1.5, "all_electrons_eV": -1.192, "VASP_eV": {"Be and Co at 400 eV": -1.083, "Be_sv and Co_pv at 400 eV": -0.906, "Be_sv_GW and Co_sv_GW at 900 eV": -1.128}}, {"distance_Å": 1.6, "all_electrons_eV": -1.756, "VASP_eV": {"Be and Co at 400 eV": -1.685, "Be_sv and Co_pv at 400 eV": -1.62, "Be_sv_GW and Co_sv_GW at 900 eV": -1.71}}, {"distance_Å": 1.8, "all_electrons_eV": -2.173, "VASP_eV": {"Be and Co at 400 eV": -2.139, "Be_sv and Co_pv at 400 eV": -2.13, "Be_sv_GW and Co_sv_GW at 900 eV": -2.14}}]}, "notes_on_the_results": {"doubts": ["At 1.3, 1.4, 1.6 Å a coupled-cluster amplitude is over 0.25, so one determinant describes the pair poorly, and MP2 and CCSD(T) are less sure there.", "At 1, 1.5, 1.6 Å MP2 is over 1.5 eV and over 10% from CCSD(T), so its second order isn't enough there."]}, "run_times": ["a free atom's levels in PySCF, in r²SCAN and then Hartree–Fock, to choose its frozen core, 2 runs (1 atoms): 2 to 7 s each on 16 vCPUs (AMD EPYC).", "all-electron runs of a free atom in PySCF: a search of its configurations in r²SCAN, and then LDA, PBE0, ωB97M-V, Hartree–Fock, MP2 and CCSD(T), 2 runs (1 atoms): 8 to 323 s each on 16 vCPUs (AMD EPYC).", "all-electron runs of the pair at each distance in PySCF: a search of its configurations in r²SCAN, and then LDA, PBE0, ωB97M-V, Hartree–Fock, MP2 and CCSD(T) (2 atoms): 3,327 s on 16 vCPUs (Intel Xeon).", "a search of the pair's configurations, in all-electron Hartree–Fock in PySCF (2 atoms): 439 s on 16 vCPUs (Intel Xeon).", "all-electron runs of a free atom in PySCF, from each high-spin filling of its s and d orbitals: r²SCAN, LDA, PBE0, ωB97M-V, Hartree–Fock, MP2 and CCSD(T) (1 atoms): 231 s on 16 vCPUs (AMD EPYC).", "all-electron r²SCAN single points without spin in PySCF, of the pair and its atoms (2 atoms): 122 s on 16 vCPUs (AMD EPYC)."]}